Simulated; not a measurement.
{"formula": "K2NaUTe4", "space_group": "P2/m", "property": "orbital make-up of the electronic states", "method": {"name": "r²SCAN+rVV10, with Löwdin's projections of the states", "program": "our DFT code", "known_error": "In our tests on 61 crystals, our DFT code and VASP agreed within 0.05 eV on a centre and 1 point on a share nine times in ten, but another choice of orbitals often changes a share by 10 to 60% of itself, and typically moves a centre by 0.1 eV, or by 0.3 for an early metal's d and 0.7 for a metal's p."}, "notes": ["Our DFT code projects the states on free atoms' orbitals, made orthogonal by Löwdin's method, and our own script averages over energy, so counts and shares are approximate.", "A shell's centre is the mean energy of the middle 80% of its filled states, over all its element's atoms, and its marks are the means around their 10% and 90% points. Its count includes its share of the bonds, so a formally empty shell has one too.", "Energies are from the valence-band top, and states are counted down to −12 eV, or −17 for K 3p, U 6d, Te 5s and Te 5p. A shell may have gaps between its marks, so its centre is a mean and needn't be a level. Weight in a distant band can pull a mark far out, and the centre too.", "In reality the 5f states of U are much changed by spin–orbit coupling and by correlation, which are left out, so their figures are only a rough guide.", "The shares of the highest filled and the lowest empty state are means over any states that are degenerate with them. Those within 0.3 eV can differ, since a flatter band nearby can outweigh that state.", "The rest of the states lies in shells that aren't named, such as most elements' outer s, or in no orbital, as between the atoms. Most metals' empty p shells aren't projected on, so their neighbours' counts and shares take in part of that weight.", "The d shell of U is wide enough to take in part of the neighbours' states, so its weight in the filled states can be too high.", "These states are calculated without spin–orbit coupling, which would split Te 5p.", "The remaining notes are on the crystal's structure and ground state.", "A partly filled 5f shell has several states in r²SCAN, and a calculation can end in one that is up to 0.1 eV per atom above the lowest, with another gap and another ranking of the magnetic orders.", "The ground state's moments on uranium are the spins alone, without the orbital moments that spin–orbit coupling brings. The real moments on uranium, and their order, may be quite different, or they may vanish.", "r²SCAN+rVV10 can choose the wrong magnetic order, or give one to a crystal that really has none."], "caution": "The crystal's structure or ground state is in some doubt; see the notes after the results.", "values": {"filled_shells": {"K 3p": {"electrons_per_atom": 6.0, "centre_eV": -13.65, "lower_mark_eV": -14.1, "upper_mark_eV": -13.2}, "U 6d": {"electrons_per_atom": 2.6, "centre_eV": null, "lower_mark_eV": null, "upper_mark_eV": -1.1}, "U 5f": {"electrons_per_atom": 2.9, "centre_eV": -0.76, "lower_mark_eV": -1.4, "upper_mark_eV": -0.4}, "Te 5s": {"electrons_per_atom": 1.7, "centre_eV": -9.85, "lower_mark_eV": -10.4, "upper_mark_eV": -9.2}, "Te 5p": {"electrons_per_atom": 4.7, "centre_eV": -1.38, "lower_mark_eV": -2.6, "upper_mark_eV": -0.3}}, "shares_within_0.3_eV_of_the_valence_band_top_percent": {"Te 5p": 88, "U 5f": 8, "U 6d": 2, "the rest": 2}, "shares_within_0.3_eV_of_the_conduction_band_bottom_percent": {"U 5f": 73, "Te 5p": 22, "U 6d": 2, "Te 5s": 1, "the rest": 2}, "shares_of_the_highest_filled_state_percent": {"Te 5p": 94, "U 5f": 3, "U 6d": 1, "the rest": 2}, "shares_of_the_lowest_empty_state_percent": {"U 5f": 78, "Te 5p": 13, "U 6d": 7, "Te 5s": 1, "the rest": 2}}, "structure": {"cell": {"a": 7.835, "b": 4.571, "c": 8.368, "beta": 107.71}, "sites": [["K", "1a", 0, 0, 0], ["K", "1e", 0.5, 0.5, 0], ["Na", "1f", 0, 0.5, 0.5], ["U", "1g", 0.5, 0, 0.5], ["Te", "2m", 0.2615, 0, 0.7098], ["Te", "2n", 0.2791, 0.5, 0.2932]], "relaxed_in": "r²SCAN+rVV10", "starting_structure": "a calculated one from the Alexandria database"}, "ground_state": {"method": "r²SCAN+rVV10", "program": "our DFT code", "energy_above_hull_meV_per_atom": 54, "magnetic_order": "antiferromagnetic"}, "notes_on_the_results": {"notes": ["Part of U 6d lies far down, among the s bands, which pull its lower mark down to −9.9 eV, and can pull its centre too, which comes out at −2.95 eV, so neither is given as a value.", "The highest energy at which K 3p holds most of the states is −13.20 eV, and the next band begins 2.45 eV above that.", "The remaining notes are on the crystal's structure and ground state.", "In r²SCAN+rVV10, a gap as narrow as this crystal's is often half the real one, or less."]}, "run_times": {"this_property": ["Our DFT code, r²SCAN+rVV10 single point with density of states (16 atoms, 4×4×4 k-mesh, 336-point k-mesh for the density of states, spin-polarised): 4.0 min on 16 vCPUs (Intel Xeon)."]}}